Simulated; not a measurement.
{"formula": "MgNiF5", "space_group": "C2/c", "property": "Bader charges", "method": {"name": "r²SCAN+U (U = 2.4 eV on Ni), with Bader's analysis of the density", "program": "our DFT code", "known_error": "In our tests on over 100 crystals, our DFT code's and VASP's mean charges of an element differed by 0.01 e in the median, and by about 0.3 e at most, in perchlorates, where our DFT code's match a calculation with all the electrons."}, "notes": ["Sites are numbered by element in the order of the structure's list, and are given only where an element's atoms differ by 0.05 e or more.", "A Bader charge is not an oxidation state: in a salt it's usually smaller, and in an alloy it also counts how the atoms share the space.", "Our own script averages the atoms' charges, and gives any maximum of the density on a bond between two like atoms of a non-metal or metalloid to those atoms.", "The remaining notes are on the crystal's structure and ground state.", "In our tests on five chlorides and bromides, the gap in r²SCAN with a U was up to 1.5 eV too narrow. We have tested no fluoride, whose gap may be several eV too narrow.", "r²SCAN+U can choose the wrong magnetic order, or give one to a crystal that really has none."], "values": {"mean_charges_e": {"Mg": 1.81, "Ni": 1.79, "F": -0.72}, "charges_of_unlike_sites_e": {"F1": -0.76, "F2": -0.72, "F3": -0.7}, "mean_basin_volumes_Å3": {"Mg": 4.7, "Ni": 7.0, "F": 13.8}}, "structure": {"cell": {"a": 8.341, "b": 5.854, "c": 7.425, "beta": 117.35}, "sites": [["Mg", "4e", 0, 0.466, 0.25], ["Ni", "4a", 0, 0, 0], ["F", "4e", 0, 0.122, 0.25], ["F", "8f", 0.0264, 0.3012, 0.9585], ["F", "8f", 0.2389, 0.0382, 0.6348]], "relaxed_in": "r²SCAN+U (U = 2.4 eV on Ni)", "starting_structure": "a calculated one from the Materials Project"}, "ground_state": {"method": "r²SCAN+U", "program": "our DFT code", "energy_above_hull_meV_per_atom": 43, "magnetic_order": "antiferromagnetic"}, "run_times": {"this_property": ["Our DFT code, r²SCAN+U single point with Bader charges (14 atoms, 252 k-points, spin-polarised): 75 s on 16 vCPUs (AMD EPYC)."]}}